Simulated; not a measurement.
{"formula": "Ag2BeSnSe4", "space_group": "I-42m", "property": "Seebeck coefficient against doping and temperature", "of": {"carriers": "holes"}, "method": {"name": "Boltzmann equation at a constant relaxation time, on r²SCAN's bands with spin–orbit coupling and without rVV10", "program": "The DFT code and BoltzTraP2 26.3.1", "known_error": "In our tests on six undoped semimetals at 300 K, it had the wrong sign in four, and missed the measured coefficients by 9 to 177 μV/K. In later tests with the DFT code on ScAs and WSi₂, whose bands overlap by over 1 eV, it had the right signs, and missed their small coefficients by up to 7 μV/K. In our tests on 18 doped crystals with gaps under 1 eV in r²SCAN, it missed 76 measured coefficients by 24 μV/K in the median, and nine in ten by under 100."}, "notes": ["BoltzTraP2 interpolated the bands from 148 k-points that symmetry leaves distinct, and misses further points near the edges by about 2 meV.", "The undoped values hang on the gap, and the coefficient above all on the assumption that electrons and holes have the same relaxation time.", "Each mass is that of one parabolic band with as many holes and the same conductivity or Seebeck coefficient. Those are of the holes alone, and count the undoped crystal's own among them.", "The values without an axis are for grains of all orientations side by side.", "While one sign of carrier conducts, the coefficient depends on how the relaxation time changes with energy, and not on its length. The second set of values has scattering in proportion to the density of states, which in doped crystals missed measurements by more, nearly always falling short, and sometimes had the wrong sign.", "Doping only moves the Fermi level in the static crystal's bands, which is crude at 10²¹ per cm³. Phonon drag and polarons are left out, and whether the crystal can be so doped or so heated isn't calculated.", "The remaining notes are on the crystal's structure and ground state.", "The ground state's two gaps alone don't show whether spin–orbit coupling has inverted the bands.", "r²SCAN+rVV10 puts Cu's and Ag's filled d levels too high, so such a compound's gap is typically 0.6 to 1.1 eV too narrow, and can close."], "caution": "Some of these results are doubtful; see the notes after them.", "structure": {"cell": {"a": 5.52, "c": 12.643}, "sites": [["Ag", "4d", 0, 0.5, 0.25], ["Be", "2a", 0, 0, 0], ["Sn", "2b", 0, 0, 0.5], ["Se", "8i", 0.2254, 0.2254, 0.1116]], "relaxed_in": "r²SCAN+rVV10", "starting_structure": "a calculated one, made by putting other elements into a structure from the Materials Project or the Crystallography Open Database and relaxing it with the learned potential PET-OMat"}, "values": {"net_doping_per_cm3": [1e+18, 1e+19, 1e+20, 1e+21], "seebeck_coefficient_microvolt_per_K": {"300 K": [287, 306, 177, 72], "600 K": [-88, 144, 273, 122], "900 K": [-94, -45, 246, 156]}, "seebeck_coefficient_with_scattering_by_density_of_states_microvolt_per_K": {"300 K": [-162, 77, 33, 22], "600 K": [-126, -172, -39, 42], "900 K": [-80, -94, -146, 17]}, "seebeck_coefficient_by_axis_microvolt_per_K": {"a": {"300 K": [244, 293, 183, 77], "600 K": [-107, 111, 280, 128], "900 K": [-113, -69, 239, 161]}, "c": {"300 K": [419, 334, 166, 55], "600 K": [12, 258, 256, 103], "900 K": [7, 68, 269, 139]}}, "conductivity_over_relaxation_time_1e18_per_ohm_m_s": {"300 K": [0.061, 0.43, 3.6, 28], "600 K": [0.72, 0.62, 3.1, 25], "900 K": [2.2, 2.0, 3.0, 22]}, "conductivity_over_relaxation_time_by_axis_1e18_per_ohm_m_s": {"a": {"300 K": [0.069, 0.45, 3.5, 32], "600 K": [0.9, 0.72, 3.3, 28], "900 K": [2.8, 2.5, 3.4, 25]}, "c": {"300 K": [0.045, 0.39, 3.6, 22], "600 K": [0.36, 0.43, 2.7, 19], "900 K": [1.1, 1.1, 2.3, 16]}}, "undoped_seebeck_coefficient_microvolt_per_K": {"300 K": -192, "600 K": -106, "900 K": -98}, "undoped_seebeck_coefficient_with_scattering_by_density_of_states_microvolt_per_K": {"300 K": -245, "600 K": -118, "900 K": -78}, "undoped_seebeck_coefficient_by_axis_microvolt_per_K": {"a": {"300 K": -213, "600 K": -123, "900 K": -117}, "c": {"300 K": -70, "600 K": -20, "900 K": 0}}, "undoped_conductivity_over_relaxation_time_1e18_per_ohm_m_s": {"300 K": 0.068, "600 K": 0.77, "900 K": 2.3}, "undoped_conductivity_over_relaxation_time_by_axis_1e18_per_ohm_m_s": {"a": {"300 K": 0.087, "600 K": 0.97, "900 K": 2.9}, "c": {"300 K": 0.03, "600 K": 0.37, "900 K": 1.1}}, "undoped_carriers_of_each_sign_per_cm3": {"300 K": 2e+17, "600 K": 3.5e+18, "900 K": 1.6e+19}, "fermi_level_below_the_valence_band_top_eV": {"300 K": [-0.06, 0.0, 0.08, 0.21], "600 K": [-0.15, -0.1, 0.02, 0.19], "900 K": [-0.2, -0.18, -0.06, 0.16]}, "conductivity_mass_in_electron_masses": {"300 K": [0.6, 0.66, 0.79, 0.99], "600 K": [0.87, 0.88, 0.92, 1.1], "900 K": [1.1, 1.1, 1.1, 1.3]}, "seebeck_mass_in_electron_masses": {"300 K": [0.9, 1.1, 1.7, 2.5], "600 K": [1.9, 1.9, 2.0, 2.3], "900 K": [2.1, 2.1, 2.1, 2.2]}, "highest_power_factor_over_relaxation_time_1e10_W_per_m_K2_s": {"300 K": 16, "600 K": 39, "900 K": 54}, "doping_at_that_power_factor_per_cm3": {"300 K": 6e+20, "600 K": 7e+20, "900 K": 9e+20}, "seebeck_coefficient_at_that_power_factor_microvolt_per_K": {"300 K": 95, "600 K": 146, "900 K": 164}, "with_a_coefficient_of_at_least_100_microvolt_per_K": {"highest_power_factor_over_relaxation_time_1e10_W_per_m_K2_s": {"300 K": 16}, "doping_at_that_power_factor_per_cm3": {"300 K": 5e+20}, "seebeck_coefficient_at_that_power_factor_microvolt_per_K": {"300 K": 102}}, "gap_of_these_bands_eV": 0.13}, "ground_state": {"method": "r²SCAN+rVV10", "program": "dft", "energy_above_hull_meV_per_atom": 54, "magnetic_order": "none"}, "notes_on_the_results": {"notes": ["The undoped crystal's own electrons and holes change the coefficient by 10 μV/K or more up to 10¹⁸ per cm³ at 300 K, up to 10¹⁹ at 600 K and up to 10²⁰ at 900 K, and the second set's often at heavier doping and lower temperature too. Those values, of which some even have their sign reversed, hang on the gap, and on giving electrons and holes the same relaxation time. r²SCAN usually makes a gap too narrow. HSE06 gives these bands a gap of 0.64 eV.", "The bands have a gap of 0.13 eV, against a gap of 0.19 eV without spin–orbit coupling. A narrow gap or an overlap can change much with the method, and these results with it.", "Within 0.3 eV of their top, the valence bands have maxima at Γ (one valley), at Γ (one valley, 0.12 eV lower) and at the zone-boundary point k = (0.5, 0.5, 0) (one valley, 0.16 eV lower). Here k is in the reciprocal axes of the conventional cell. Valleys with a barrier of under 15 meV between them count as one.", "The highest power factor is sought among the dopings of 10¹⁷ to 10²¹ per cm³ that give the coefficient the carriers' own sign, and leave the Fermi level within 0.5 eV of the gap. At 300 K its coefficient is under 100 μV/K in size, so the carriers' own conduction of heat would leave a poor thermoelectric."]}, "run_times": {"this_property": ["r²SCAN single point, 2 runs (8 atoms): 7 s (75 k-points) and 14 s (200 k-points) on 4 vCPUs (AMD EPYC).", "r²SCAN single point with band energies, 3 runs (8 atoms, 147 k-points): from 9 s (bands at 3 k-points) to 18 s (bands at 70 k-points) on 4 vCPUs (AMD EPYC), summing to 37 s.", "r²SCAN+SOC single point with band energies, 4 runs (8 atoms, 147 k-points): from 15 s (bands at 27 k-points) to 24 s (bands at 54 k-points) on 16 vCPUs (AMD EPYC), summing to 77 s.", "BoltzTraP2, band interpolation and Boltzmann transport (8 atoms, 8 bands, 148 irreducible k-points): 8 s on 4 vCPUs (AMD EPYC).", "BoltzTraP2, band interpolation and search for valleys (8 atoms, 8 bands, 148 irreducible k-points): 9 s on 4 vCPUs (AMD EPYC).", "Together these used 26 vCPU-minutes."]}}